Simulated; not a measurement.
{"formula": "Rb3PaNp2Se6", "space_group": "C2/m", "property": "orbital make-up of the electronic states", "method": {"name": "r²SCAN+rVV10, with Löwdin's projections of the states", "program": "our DFT code", "known_error": "In our tests on 61 crystals, our DFT code and VASP agreed within 0.05 eV on a centre and 1 point on a share nine times in ten, but another choice of orbitals often changes a share by 10 to 60% of itself, and typically moves a centre by 0.1 eV, or by 0.3 for an early metal's d and 0.7 for a metal's p."}, "notes": ["Our DFT code projects the states on free atoms' orbitals, made orthogonal by Löwdin's method, and our own script averages over energy, so counts and shares are approximate.", "A shell's centre is the mean energy of the middle 80% of its filled states, over all its element's atoms, and its marks are the means around their 10% and 90% points. Its count includes its share of the bonds, so a formally empty shell has one too.", "Energies are from the Fermi level, and states are counted down to −12 eV, or −17 for Rb 4p, Pa 6d, Np 6d and Se 4p. A shell may have gaps between its marks, so its centre is a mean and needn't be a level. Weight in a distant band can pull a mark far out, and the centre too.", "In reality the 5f states of Pa and Np are much changed by spin–orbit coupling and by correlation, which are left out, so their figures are only a rough guide.", "Densities of states are of both spins, and are converged to about 5%, except beside narrow peaks and in dips. Those at the Fermi level are averaged over about 0.1 eV, so beside a steep edge they take in its tail.", "The empty d shell of Rb isn't projected on, though those of Ca, Sr and Ba are. So the other atoms' figures take in part of that weight, and can read up to about a fifth higher than they would beside one of those three.", "The rest of the states lies in shells that aren't named, such as most elements' outer s, or in no orbital, as between the atoms. Most metals' empty p shells aren't projected on, so their neighbours' counts and shares take in part of that weight.", "The d shells of Pa and Np are wide enough to take in part of the neighbours' states, so their weight in the filled states and at the Fermi level can be too high.", "These states are calculated without spin–orbit coupling, which would split Rb 4p and Se 4p.", "The remaining notes are on the crystal's structure and ground state.", "Few compounds of Pa have been made, so a missing competing phase is likelier than usual.", "A partly filled 5f shell has several states in r²SCAN, and a calculation can end in one that is up to 0.1 eV per atom above the lowest, with another gap and another ranking of the magnetic orders.", "The ground state's moments on protactinium and neptunium are the spins alone, without the orbital moments that spin–orbit coupling brings. The real moments on protactinium and neptunium, and their order, may be quite different, or they may vanish.", "r²SCAN puts the filled 5f levels of protactinium and neptunium too high and the empty ones too low, which can close a gap, and then makes its magnetic order unreliable.", "r²SCAN+rVV10 can give a metal moments that are too large, or that the real one lacks, and can choose the wrong order."], "caution": "The crystal's structure or ground state is in some doubt; see the notes after the results.", "values": {"filled_shells": {"Rb 4p": {"electrons_per_atom": 6.0, "centre_eV": -12.73, "lower_mark_eV": -13.2, "upper_mark_eV": -12.5}, "Pa 6d": {"electrons_per_atom": 2.3, "centre_eV": null, "lower_mark_eV": null, "upper_mark_eV": -2.3}, "Pa 5f": {"electrons_per_atom": 1.9, "centre_eV": -1.17, "lower_mark_eV": -3.6, "upper_mark_eV": -0.1}, "Np 6d": {"electrons_per_atom": 2.0, "centre_eV": null, "lower_mark_eV": null, "upper_mark_eV": -1.8}, "Np 5f": {"electrons_per_atom": 4.2, "centre_eV": -1.55, "lower_mark_eV": -2.7, "upper_mark_eV": -1.3}, "Se 4p": {"electrons_per_atom": 4.7, "centre_eV": -3.86, "lower_mark_eV": -4.9, "upper_mark_eV": -3.1}}, "states_at_the_fermi_level_per_eV_per_atom": 0.45, "shares_at_the_fermi_level_percent": {"Pa 5f": 42, "Np 6d": 22, "Np 5f": 16, "Pa 6d": 8, "Se 4p": 5, "the rest": 6}, "states_at_the_fermi_level_per_eV_per_atom_of_its_element": {"Pa 6d": 0.45, "Pa 5f": 2.26, "Np 6d": 0.59, "Np 5f": 0.44, "Se 4p": 0.046}}, "structure": {"cell": {"a": 7.435, "b": 12.851, "c": 8.307, "beta": 107.2}, "sites": [["Rb", "2a", 0, 0, 0], ["Rb", "4g", 0, 0.3321, 0], ["Pa", "2d", 0, 0.5, 0.5], ["Np", "4h", 0, 0.168, 0.5], ["Se", "4i", 0.2398, 0, 0.703], ["Se", "8j", 0.2331, 0.3361, 0.7034]], "relaxed_in": "r²SCAN+rVV10", "starting_structure": "a calculated one from the Alexandria database"}, "ground_state": {"method": "r²SCAN+rVV10", "program": "our DFT code", "energy_above_hull_meV_per_atom": 13, "magnetic_order": "ferromagnetic", "kind_of_order_is_decided_in_this_method": false}, "notes_on_the_results": {"notes": ["Part of Pa 6d lies far down, among the s bands, which pull its lower mark down to −13.8 eV, and can pull its centre too, which comes out at −5.18 eV, so neither is given as a value.", "Part of Np 6d lies far down, among the s bands, which pull its lower mark down to −13.5 eV, and can pull its centre too, which comes out at −4.93 eV, so neither is given as a value.", "Within 1.5 eV of the Fermi level the density of states, per eV and atom and averaged over about 0.1 eV, is highest (2.77) at +1.30 eV. Unaveraged, it is under 0.002, as in a gap or a very light band, from about −1.12 to −0.62 eV.", "The remaining notes are on the crystal's structure and ground state.", "The magnetic order is undecided, since the states that were compared may fill their orbitals differently."]}, "run_times": {"this_property": ["Our DFT code, r²SCAN+rVV10 single point with density of states (12 atoms, 180 k-points, 1,089-point k-mesh for the density of states, spin-polarised): 8.8 min on 16 vCPUs (Intel Xeon)."]}}